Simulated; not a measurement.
{"formula": "Dy3Ir3Ga8", "space_group": "Immm", "property": "orbital make-up of the electronic states", "method": {"name": "r²SCAN, with Löwdin's projections of the states", "program": "our DFT code", "known_error": "In our tests on 61 crystals, our DFT code and VASP agreed within 0.05 eV on a centre and 1 point on a share nine times in ten, but another choice of orbitals often changes a share by 10 to 60% of itself, and typically moves a centre by 0.1 eV, or by 0.3 for an early metal's d and 0.7 for a metal's p."}, "notes": ["Our DFT code projects the states on free atoms' orbitals, made orthogonal by Löwdin's method, and our own script averages over energy, so counts and shares are approximate.", "A shell's centre is the mean energy of the middle 80% of its filled states, over all its element's atoms, and its marks are the means around their 10% and 90% points. Its count includes its share of the bonds, so a formally empty shell has one too.", "Energies are from the Fermi level, and states are counted down to −12 eV, or −17 for Dy 5d, Ga 4s and Ga 4p. A shell may have gaps between its marks, so its centre is a mean and needn't be a level. Weight in a distant band can pull a mark far out, and the centre too.", "Densities of states are of both spins, and are converged to about 5%, except beside narrow peaks and in dips. Those at the Fermi level are averaged over about 0.1 eV, so beside a steep edge they take in its tail.", "The rest of the states lies in shells that aren't named, such as most elements' outer s, or in no orbital, as between the atoms. Most metals' empty p shells aren't projected on, so their neighbours' counts and shares take in part of that weight.", "The d shell of Dy is wide enough to take in part of the neighbours' states, so its weight in the filled states and at the Fermi level can be too high.", "These states are calculated without spin–orbit coupling, which would split Ir 5d.", "The remaining notes are on the crystal's structure and ground state.", "Dy is calculated as trivalent, with its 4f electrons held in the core, so their moment and levels are left out. Its PAW file is pslibrary's, regenerated with an added f projector that was set by agreement with VASP.", "The ground state's values with spin–orbit coupling are our DFT code's without it, plus the changes that VASP finds in r²SCAN, since our DFT code can't add it with our PAW files that hold 4f electrons in the core."], "structure": {"cell": {"a": 4.165, "b": 9.759, "c": 12.28}, "sites": [["Dy", "2a", 0, 0, 0], ["Dy", "4i", 0, 0, 0.3307], ["Ir", "2d", 0.5, 0, 0.5], ["Ir", "4h", 0, 0.222, 0.5], ["Ga", "8l", 0, 0.2843, 0.1231], ["Ga", "8l", 0, 0.3704, 0.3299]], "relaxed_in": "r²SCAN", "starting_structure": "a calculated one from the Materials Project"}, "values": {"filled_shells": {"Dy 5d": {"electrons_per_atom": 2.1, "centre_eV": -2.79, "lower_mark_eV": -7.3, "upper_mark_eV": -0.4}, "Ir 5d": {"electrons_per_atom": 8.0, "centre_eV": -2.92, "lower_mark_eV": -5.1, "upper_mark_eV": -1.1}, "Ga 4s": {"electrons_per_atom": 1.0, "centre_eV": -7.09, "lower_mark_eV": -9.9, "upper_mark_eV": -2.5}, "Ga 4p": {"electrons_per_atom": 2.2, "centre_eV": -3.53, "lower_mark_eV": -8.1, "upper_mark_eV": -0.7}}, "states_at_the_fermi_level_per_eV_per_atom": 0.43, "mean_states_per_eV_per_atom_in_ranges_from_the_fermi_level": {"−1.5 to 0 eV": 0.5, "−0.3 to 0 eV": 0.48, "0 to 0.3 eV": 0.33, "0 to 1.5 eV": 0.27}, "shares_at_the_fermi_level_percent": {"Ga 4p": 39, "Dy 5d": 27, "Ir 5d": 25, "Ga 4s": 4, "the rest": 6}, "states_at_the_fermi_level_per_eV_per_atom_of_its_element": {"Dy 5d": 0.54, "Ir 5d": 0.5, "Ga 4s": 0.029, "Ga 4p": 0.29}}, "ground_state": {"method": "r²SCAN", "program": "our DFT code", "energy_above_hull_meV_per_atom": 57, "magnetic_order_without_4f_moments": "none"}, "notes_on_the_results": {"notes": ["Within 1.5 eV of the Fermi level the density of states, per eV and atom and averaged over about 0.1 eV, is highest (0.80) at the lower end of that range. Within 1.5 eV of the Fermi level it is lowest (0.16) at the upper end of that range."]}, "run_times": {"this_property": ["Our DFT code, r²SCAN single point with density of states (14 atoms, 9×9×9 k-mesh, 17×17×17 k-mesh for the density of states): 2.2 min on 16 vCPUs (AMD EPYC)."]}}